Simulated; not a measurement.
{"formula": "Mn13Fe2", "space_group": "P-1", "property": "magnetic ground state among collinear orders", "method": {"name": "r²SCAN", "program": "dft", "known_error": "On metals of V to Ni other than oxides and halides in our tests, it told rightly whether a magnet has a net moment or is an antiferromagnet in 82 of 96, made strong magnets' net moments 14% too large on average, and gave moments to 13 of 22 that have no magnetic order. Its competing phases and elements may have used any of our builds. Put on one zero, their energies agreed within 0.13 meV per atom in nine of ten, but about one magnetic run in fifty ended in another state."}, "notes": ["The moments are spins alone, and a site's is that within a sphere whose radius is about 0.4 of its atom's shortest bond.", "A label such as Mn1 counts that element's sites, in the structure's order.", "r²SCAN puts the magnetic metals Cr, Fe and Co too low in energy beside many of their compounds, so one that has been made can seem unstable, most of all where that element is among its competing phases.", "Plain r²SCAN's moments in the antiferromagnetic metals that we tested were about right where the measured ones are large, but 1 to 2 μB too high where those are about 2 μB or less. Plain r²SCAN also gives moments, small or large, to many metals that have no magnetic order.", "r²SCAN's large moments on Mn made several metals' volumes over 5% too large in our tests."], "caution": "Some of these results are doubtful; see the notes after them.", "values": {"magnetic_order": "antiferromagnetic", "kind_of_order_is_decided_in_this_method": true, "net_moment_μB_per_formula_unit": 0.0, "site_moments_μB": {"Mn1": [3.68, -3.68], "Mn2": [3.69, -3.69], "Mn3": [3.71, -3.71], "Mn4": [3.63, -3.63], "Mn5": [3.54, -3.54], "Mn6": [3.7, -3.7], "Mn7": [3.55, -3.55], "Fe": [2.85, -2.85]}, "list_of_orders": [{"order": "the ground state's order (spins opposed in none of the Fe–Mn5 pairs at 2.55 Å, none at 2.57 Å, none of the Fe–Mn7 pairs at 2.58 Å, all of the Mn4–Mn4 pairs at 2.58 Å and all of the Mn2–Mn7 pairs at 2.60 Å)", "energy_meV_per_magnetic_atom": -260}, {"order": "spins opposed in all of the Fe–Mn5 pairs at 2.55 Å, all at 2.57 Å, all of the Fe–Mn7 pairs at 2.58 Å, all of the Mn4–Mn4 pairs at 2.58 Å and all of the Mn2–Mn7 pairs at 2.60 Å", "energy_meV_per_magnetic_atom": -194}, {"order": "spins opposed in none of the Fe–Mn5 pairs at 2.55 Å, none at 2.57 Å, all of the Fe–Mn7 pairs at 2.58 Å, all of the Mn4–Mn4 pairs at 2.58 Å and none of the Mn2–Mn7 pairs at 2.60 Å", "energy_meV_per_magnetic_atom": -175}, {"order": "parallel spins", "energy_meV_per_magnetic_atom": 0}, {"order": "Fe opposed to Mn (spins opposed in all of the Fe–Mn5 pairs at 2.55 Å, all at 2.57 Å, all of the Fe–Mn7 pairs at 2.58 Å, none of the Mn4–Mn4 pairs at 2.58 Å and none of the Mn2–Mn7 pairs at 2.60 Å)", "energy_meV_per_magnetic_atom": 30}]}, "structure": {"cell": {"a": 6.607, "b": 5.088, "c": 8, "alpha": 114.37, "beta": 120.25, "gamma": 78.71}, "sites": [["Mn", "1a", 0, 0, 0], ["Mn", "2i", 0.0733, 0.4633, 0.3344], ["Mn", "2i", 0.1287, 0.9347, 0.664], ["Mn", "2i", 0.1937, 0.3989, -0.0032], ["Mn", "2i", 0.3328, 0.3354, 0.6711], ["Mn", "2i", 0.3969, 0.8011, 1.0025], ["Mn", "2i", 0.4676, 0.2745, 0.3313], ["Fe", "2i", 0.2961, 0.8827, 0.3533]], "relaxed_in": "r²SCAN", "starting_structure": "a calculated one from the Alexandria database"}, "ground_state": {"method": "r²SCAN", "program": "dft", "energy_above_hull_meV_per_atom": 40}, "notes_on_the_results": {"notes": ["By their coarse meshes of k-points, the list's energies can be several meV off.", "The crystal's relaxation moved far from the starting structure.", "Spins are parallel out to 2.55 Å, and opposed in all of the Mn4–Mn4 pairs at 2.58 Å and in all of the Mn3–Mn3 pairs at 2.59 Å.", "This is the lowest state found from 66 collinear starts. The list's distances and energies, per Mn or Fe atom, are from rougher runs with fewer k-points, on one structure close to the final one. With the two compared states relaxed and with the full k-points, this state lies 74 meV per Mn or Fe atom below the state that parallel spins led to. Some spins of a parallel start turned over by themselves, so there is no relaxed parallel state to compare with. The list leaves out further states, from −138 up."]}}